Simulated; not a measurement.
{"material": "amorphous SiO₂/largely crystalline HfO₂ with an oxide layer of 50% C and 50% Ca", "family": "dipole layers between amorphous silica and largely crystalline hafnia", "design": {"dopant": "C", "codopant": "Ca", "share": 50}, "added_cations_1e14_per_cm2": {"C": 3.63, "Ca": 3.63}, "method": "Learned potentials made this structure. NEP89 quenched the two films, and PET-MAD relaxed them, and then, with every mass set to 25 u, melted the middle of the stack at 5000 K, held it at 3200 K for 4.5 ps, cooled it to 1400 K in 9 ps and then to 100 K, and relaxed it. r²SCAN at 500 eV (PAW, Γ point, dipole correction) then relaxed it for up to 12 steps, towards 0.12 eV/Å. Atoms tagged 0 stayed where the potentials put them, and those tagged 2 moved as one body. The undoped stacks' and crystalline oxides' values were calculated beforehand in the DFT code, with the same PAW files. A threshold shift is the vacuum step of a blank, which is the same stack with a layer of HfO₂, less this stack's. In trials with C alone, no chain of bonds joined the silica to the hafnia in 12 of 16 cells. The shift of such a cell is that of two separate faces with the oxide between them, and not of a bonded gate stack. About half of the carbon was free CO₂.", "check_against_measurements": "This method missed its check: for six elements, differences between mean shifts were 0.32 V off, where 0.25 was allowed and predicting no change gives 0.44. That supports a large change's direction, and not its size. The other quantities are unchecked. No measured shift was compared for C. No measured shift was compared for Ca.", "limits": "There is no silicon channel, gate metal or fixed charge, and the layer was put at the interface by hand. The potentials have no explicit long-range electrostatics. PET-MAD's energies favour large dipoles more than r²SCAN's do, so it probably exaggerates differences between layers. The slab's free faces can set its gap. The melt's height is fixed by an assumed volume for each oxide, which the added thickness mostly repeats.", "note": "This is one small glass. Its step scatters from glass to glass by 0.6 to 1.2 V, depending on the layer, so only the mean of many is a prediction. A state's shares are as the DFT code divides it among the atoms, and another division would give other shares.", "zero_of_the_shifts": "The blank only adds HfO₂ to HfO₂, which should shift nothing, yet its vacuum step lies 0.26 ± 0.05 V from that of the stack with no layer, for an unknown cause. So the zero of these shifts is unsure by about that much, and those from the blank were mostly more negative than the measured ones.", "threshold_shift_of_all_cells_V": {"mean": -0.777, "standard_error": 0.092, "cells": 124, "mean_from_the_stack_with_no_layer": -0.517}, "r2SCAN": {"vacuum_step_hafnia_less_silica_eV": -0.128, "slab_gap_eV": 4.3, "highest_filled_state_shares": {"Si": 0.0, "O": 0.95, "Hf": 0.05, "C": 0.0, "Ca": 0.0}, "lowest_empty_state_shares": {"Si": 0.22, "O": 0.69, "Hf": 0.06, "C": 0.02, "Ca": 0.01}, "threshold_shift_V": -2.014, "largest_force_left_eV_per_angstrom": 0.886, "dopants": {"C": {"effective_coordination_number": 2.43, "oxygen_bond_angstrom": 1.22, "share_of_its_oxygens_on_Si": 0.0, "share_of_its_oxygens_on_Hf": 0.4}, "Ca": {"effective_coordination_number": 5.43, "oxygen_bond_angstrom": 2.343, "share_of_its_oxygens_on_Si": 0.11, "share_of_its_oxygens_on_Hf": 0.78}}, "Si_O_Si_bridges": 46, "oxygens_on_one_Si": 4, "O_O_bonds": 0}, "structure_from_the_learned_potentials": {"cell_angstrom": [10.5, 10.5, 30.0], "elements": "Si Si O O O Si O Si Si O O Si O O Si O O O O O O Si O O Si Si Si Si O O O Si O O O O Si O Si O O O O O Si O O O Si O O Si O Si O O Si O O O Si O Si O O O O O Si O Si O Hf O Hf O O O O O O O O O Hf Hf Hf Hf O O O O O O O Hf Hf Hf O O O O O Hf Hf O O O O Hf O Hf O O O Hf O Hf Hf O Hf O O Hf O O O O Hf Hf Hf O Hf O O O O O Hf O Hf O O O O O C O Ca O O C Ca O Ca O O Ca O C O O C O", "tags": "11010011101110000100101101000010011000100000001101111100010111110011101111111111112121212122211211222122222122221212212212121221212111212111122211111111111111111111", "positions_angstrom": [[1.511, 4.478, 15.439], [5.767, 7.582, 9.787], [6.332, 1.3, 5.466], [2.821, 4.63, 14.612], [5.314, 8.679, 8.674], [4.929, 1.329, 6.32], [4.823, 1.88, 12.746], [8.12, 3.636, 10.828], [2.408, 10.012, 10.803], [9.841, 3.925, 7.193], [6.687, 3.494, 11.612], [8.725, 1.096, 12.315], [2.314, 1.957, 13.632], [1.359, 10.039, 5.713], [8.41, 9.022, 7.66], [3.289, 8.158, 5.893], [5.456, 6.79, 6.689], [8.936, 4.9, 11.461], [3.045, 9.826, 7.906], [9.927, 9.384, 7.231], [4.597, 6.6, 10.297], [8.284, 3.799, 7.655], [2.879, 2.344, 10.994], [8.502, 10.131, 11.696], [10.483, 0.13, 6.358], [9.623, 6.334, 11.23], [7.74, 1.018, 6.24], [6.879, 6.454, 7.384], [4.402, 2.863, 6.4], [0.426, 1.409, 7.228], [1.206, 0.577, 10.368], [3.821, 6.833, 6.672], [3.861, 0.31, 5.63], [1.396, 8.61, 14.543], [8.817, 2.177, 11.093], [8.003, 7.577, 7.055], [0.567, 2.962, 7.619], [3.082, 6.84, 8.15], [1.28, 2.242, 10.538], [7.867, 2.301, 7.227], [8.279, 9.181, 9.252], [9.19, 0.723, 5.487], [6.716, 6.516, 9.003], [3.444, 5.372, 6.046], [4.472, 10.071, 8.679], [1.948, 3.514, 7.045], [10.05, 1.189, 13.301], [3.884, 10.316, 10.146], [2.856, 9.693, 6.275], [0.489, 5.7, 15.635], [0.653, 2.948, 11.898], [3.532, 5.834, 9.338], [6.408, 8.507, 10.943], [0.73, 2.33, 13.406], [8.104, 3.951, 9.247], [0.556, 2.949, 9.238], [3.469, 4.04, 6.995], [1.926, 8.46, 10.682], [7.447, 10.14, 7.022], [8.609, 7.536, 11.456], [6.268, 2.646, 12.964], [2.861, 10.463, 12.303], [1.299, 6.946, 10.707], [0.469, 3.172, 14.819], [3.98, 4.497, 8.5], [5.157, 0.792, 7.853], [2.283, 5.714, 10.339], [7.428, 1.495, 13.201], [3.304, 1.543, 12.376], [7.414, 4.981, 6.959], [7.995, 8.878, 10.826], [10.425, 6.69, 9.814], [5.806, 3.784, 19.038], [10.01, 6.003, 18.495], [7.767, 6.824, 20.426], [4.091, 2.584, 18.702], [7.274, 5.14, 19.363], [4.597, 10.367, 17.681], [7.491, 2.587, 18.762], [9.196, 1.047, 16.579], [4.327, 5.013, 19.592], [9.123, 2.697, 20.849], [2.304, 9.618, 24.525], [5.851, 0.13, 20.185], [2.302, 2.934, 23.0], [7.603, 1.366, 20.374], [5.802, 8.183, 23.005], [9.423, 6.299, 16.678], [4.053, 6.78, 22.519], [2.714, 0.107, 20.017], [9.304, 9.614, 24.53], [7.552, 9.302, 22.713], [2.302, 1.558, 24.472], [1.958, 5.673, 19.774], [5.894, 4.32, 16.968], [4.055, 0.269, 24.097], [0.175, 2.299, 17.031], [9.561, 9.819, 17.815], [2.303, 6.808, 24.475], [0.553, 9.301, 22.71], [0.556, 6.781, 22.518], [5.789, 7.702, 20.789], [0.552, 4.052, 22.707], [5.803, 2.935, 23.0], [7.554, 0.267, 24.098], [2.3, 4.366, 24.526], [7.551, 6.782, 22.519], [2.515, 2.786, 20.812], [4.052, 1.53, 22.516], [7.553, 5.518, 24.098], [0.555, 1.53, 22.514], [9.303, 2.934, 22.999], [9.414, 5.519, 20.747], [5.804, 4.363, 24.529], [5.841, 2.735, 20.833], [4.052, 5.518, 24.1], [7.554, 1.53, 22.515], [3.788, 6.799, 20.363], [0.554, 5.517, 24.097], [9.303, 6.805, 24.472], [0.408, 7.054, 20.198], [4.053, 4.052, 22.712], [9.323, 3.793, 17.198], [9.303, 8.184, 23.004], [5.569, 6.533, 16.69], [4.056, 9.304, 22.708], [9.303, 1.554, 24.468], [8.934, 0.161, 19.566], [2.304, 8.184, 23.003], [5.836, 8.98, 18.975], [0.554, 0.269, 24.096], [4.108, 9.109, 15.23], [2.442, 3.861, 19.124], [0.424, 8.608, 18.866], [5.802, 9.612, 24.534], [2.22, 7.924, 20.916], [9.304, 4.364, 24.527], [0.527, 3.005, 18.981], [4.076, 1.344, 20.403], [9.275, 8.073, 20.943], [9.166, 4.107, 19.313], [5.804, 1.552, 24.467], [7.554, 4.052, 22.71], [5.8, 6.803, 24.475], [4.116, 7.958, 18.804], [6.191, 3.435, 14.332], [4.687, 8.463, 14.455], [1.927, 3.688, 16.887], [4.285, 3.253, 15.479], [9.699, 8.463, 13.828], [7.551, 8.032, 18.828], [5.657, 0.36, 17.119], [0.614, 0.954, 20.298], [5.274, 7.844, 13.675], [7.58, 2.66, 16.101], [0.512, 6.572, 12.111], [0.81, 0.508, 17.805], [2.454, 9.425, 18.172], [6.752, 10.236, 17.441], [0.296, 8.525, 14.183], [7.548, 5.605, 16.179], [5.63, 1.367, 16.361], [6.314, 5.586, 16.604], [9.418, 8.232, 16.591]]}, "structure_after_r2SCAN": {"cell_angstrom": [10.5, 10.5, 30.0], "elements": "Si Si O O O Si O Si Si O O Si O O Si O O O O O O Si O O Si Si Si Si O O O Si O O O O Si O Si O O O O O Si O O O Si O O Si O Si O O Si O O O Si O Si O O O O O Si O Si O Hf O Hf O O O O O O O O O Hf Hf Hf Hf O O O O O O O Hf Hf Hf O O O O O Hf Hf O O O O Hf O Hf O O O Hf O Hf Hf O Hf O O Hf O O O O Hf Hf Hf O Hf O O O O O Hf O Hf O O O O O C O Ca O O C Ca O Ca O O Ca O C O O C O", "tags": "11010011101110000100101101000010011000100000001101111100010111110011101111111111112121212122211211222122222122221212212212121221212111212111122211111111111111111111", "positions_angstrom": [[0.97, 4.884, 15.157], [5.76, 7.575, 9.787], [6.332, 1.3, 5.466], [2.266, 5.044, 14.307], [5.314, 8.679, 8.674], [4.929, 1.329, 6.32], [4.71, 1.885, 12.676], [8.028, 3.695, 10.824], [2.364, 10.008, 10.799], [9.841, 3.925, 7.193], [6.534, 3.542, 11.467], [8.576, 1.191, 12.345], [2.162, 2.103, 13.606], [1.359, 10.039, 5.713], [8.41, 9.022, 7.66], [3.289, 8.158, 5.893], [5.456, 6.79, 6.689], [8.795, 4.986, 11.476], [3.045, 9.826, 7.906], [9.927, 9.384, 7.231], [4.587, 6.596, 10.289], [8.284, 3.799, 7.655], [2.804, 2.349, 10.979], [8.332, 10.226, 11.718], [10.483, 0.13, 6.358], [9.579, 6.378, 11.264], [7.74, 1.018, 6.24], [6.879, 6.454, 7.384], [4.402, 2.863, 6.4], [0.426, 1.409, 7.228], [1.165, 0.56, 10.32], [3.821, 6.833, 6.672], [3.861, 0.31, 5.63], [1.492, 9.139, 15.308], [8.711, 2.244, 11.109], [8.003, 7.577, 7.055], [0.567, 2.962, 7.619], [3.082, 6.84, 8.15], [1.228, 2.22, 10.515], [7.867, 2.301, 7.227], [8.279, 9.181, 9.252], [9.19, 0.723, 5.487], [6.716, 6.516, 9.003], [3.444, 5.372, 6.046], [4.472, 10.071, 8.679], [1.948, 3.514, 7.045], [9.94, 1.264, 13.264], [3.855, 10.292, 10.151], [2.856, 9.693, 6.275], [-0.154, 6.03, 15.221], [0.551, 2.987, 11.799], [3.516, 5.831, 9.342], [6.405, 8.492, 10.94], [0.567, 2.458, 13.327], [8.104, 3.951, 9.247], [0.556, 2.949, 9.238], [3.469, 4.04, 6.995], [1.899, 8.446, 10.696], [7.447, 10.14, 7.022], [8.661, 7.656, 11.528], [6.09, 2.773, 12.857], [2.728, 10.504, 12.313], [1.262, 6.932, 10.724], [0.126, 3.404, 14.598], [3.98, 4.497, 8.5], [5.157, 0.792, 7.853], [2.257, 5.717, 10.327], [7.288, 1.684, 13.2], [3.176, 1.579, 12.391], [7.414, 4.981, 6.959], [7.971, 8.931, 10.842], [10.377, 6.698, 9.834], [5.109, 4.278, 18.727], [9.364, 6.439, 18.11], [7.058, 7.334, 20.077], [3.417, 3.059, 18.383], [6.579, 5.634, 19.03], [3.842, 10.741, 17.246], [6.793, 3.059, 18.429], [8.59, 1.442, 16.278], [3.634, 5.5, 19.263], [8.414, 3.193, 20.505], [1.595, 10.11, 24.185], [5.144, 0.634, 19.811], [1.593, 3.426, 22.66], [6.906, 1.849, 20.047], [5.093, 8.675, 22.665], [8.791, 6.698, 16.292], [3.344, 7.271, 22.179], [2.035, 0.582, 19.701], [8.595, 10.106, 24.19], [6.843, 9.793, 22.372], [1.593, 2.05, 24.132], [1.278, 6.158, 19.456], [5.286, 4.731, 16.642], [3.346, 0.76, 23.757], [-0.446, 2.727, 16.729], [8.887, 10.217, 17.509], [1.594, 7.3, 24.135], [-0.156, 9.793, 22.369], [-0.154, 7.272, 22.178], [5.098, 8.218, 20.44], [-0.157, 4.543, 22.367], [5.094, 3.426, 22.66], [6.845, 0.759, 23.758], [1.591, 4.858, 24.186], [6.842, 7.273, 22.179], [1.812, 3.265, 20.478], [3.342, 2.022, 22.176], [6.844, 6.01, 23.758], [-0.154, 2.021, 22.174], [8.594, 3.426, 22.659], [8.715, 6.009, 20.371], [5.095, 4.854, 24.189], [5.152, 3.229, 20.503], [3.343, 6.01, 23.76], [6.845, 2.022, 22.175], [3.083, 7.291, 20.037], [-0.156, 6.009, 23.757], [8.594, 7.296, 24.132], [-0.286, 7.509, 19.873], [3.344, 4.544, 22.372], [8.663, 4.2, 16.832], [8.594, 8.676, 22.664], [4.809, 6.9, 16.366], [3.347, 9.796, 22.368], [8.594, 2.046, 24.128], [8.228, 0.648, 19.225], [1.595, 8.676, 22.662], [5.129, 9.48, 18.618], [-0.155, 0.76, 23.756], [4.47, 9.338, 14.726], [1.772, 4.353, 18.798], [-0.277, 9.05, 18.542], [5.093, 10.104, 24.194], [1.513, 8.409, 20.571], [8.594, 4.856, 24.187], [-0.156, 3.472, 18.657], [3.375, 1.835, 20.082], [8.572, 8.551, 20.597], [8.48, 4.578, 18.958], [5.095, 2.044, 24.127], [6.844, 4.544, 22.37], [5.091, 7.295, 24.135], [3.437, 8.416, 18.469], [5.874, 3.725, 14.091], [4.914, 8.435, 14.134], [1.314, 4.213, 16.65], [3.828, 3.738, 15.059], [10.261, 8.883, 13.773], [6.87, 8.568, 18.462], [4.87, 0.805, 16.71], [-0.066, 1.441, 19.973], [5.364, 7.579, 13.502], [6.91, 2.888, 16.018], [0.484, 6.535, 12.12], [0.147, 0.949, 17.527], [1.747, 9.851, 17.864], [6.008, 10.798, 17.069], [0.612, 9.0, 14.55], [6.873, 6.148, 15.922], [4.79, 1.807, 15.95], [5.643, 6.019, 16.304], [8.835, 8.639, 16.23]]}, "run_times": ["melt and quench of 2 cells with the learned potential PET-MAD, 64 runs (164 atoms): 2,156 to 4,932 s each on 4 vCPUs (AMD EPYC, Intel Xeon).", "r²SCAN relaxation, 125 runs (164 atoms): 141 to 1,114 s each on 16 vCPUs (AMD EPYC, Intel Xeon).", "HSE06 single point, 4 runs (164 atoms): 451 to 696 s each on 16 vCPUs (AMD EPYC)."]}